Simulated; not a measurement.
{"material": "amorphous SiO₂/largely crystalline HfO₂ with an oxide layer of Pr", "family": "dipole layers between amorphous silica and largely crystalline hafnia", "design": {"dopant": "Pr", "codopant": null, "share": 50}, "added_cations_1e14_per_cm2": {"Pr": 7.26}, "method": "Learned potentials made this structure. NEP89 quenched the two films, and PET-MAD relaxed them, and then, with every mass set to 25 u, melted the middle of the stack at 5000 K, held it at 3200 K for 4.5 ps, cooled it to 1400 K in 9 ps and then to 100 K, and relaxed it. r²SCAN in our DFT code at 500 eV (PAW, Γ point, dipole correction) then relaxed it for up to 12 steps, towards 0.12 eV/Å. Atoms tagged 0 stayed where the potentials put them, and those tagged 2 moved as one body. The undoped stacks' and crystalline oxides' values were calculated beforehand in our DFT code, with the same PAW files. A threshold shift is the vacuum step of a blank, which is the same stack with a layer of HfO₂, less this stack's. The learned potential is poor for open 4f shells, so it melted La in place of Pr, and only the DFT relaxation tells the two apart. There Pr is trivalent, with its 4f electrons held in the core, so their levels are left out of the gap.", "check_against_measurements": "This method missed its check: for six elements, differences between mean shifts were 0.32 V off, where 0.25 was allowed and predicting no change gives 0.44. That supports a large change's direction, and not its size. The other quantities are unchecked. No measured shift was compared for Pr.", "limits": "There is no silicon channel, gate metal or fixed charge, and the layer was put at the interface by hand. The potentials have no explicit long-range electrostatics. PET-MAD's energies favour large dipoles more than r²SCAN's do, so it probably exaggerates differences between layers. The slab's free faces can set its gap. The melt's height is fixed by an assumed volume for each oxide, which the added thickness mostly repeats.", "note": "This is one small glass. Its step scatters from glass to glass by 0.6 to 1.2 V, depending on the layer, so only the mean of many is a prediction. A state's shares are as our DFT code divides it among the atoms, and another division would give other shares.", "caution": "Some of these results are doubtful; see the notes after them.", "zero_of_the_shifts": "The blank only adds HfO₂ to HfO₂, which should shift nothing, yet its vacuum step lies 0.26 ± 0.05 V from that of the stack with no layer, for an unknown cause. So the zero of these shifts is unsure by about that much, and those from the blank were mostly more negative than the measured ones.", "threshold_shift_of_all_cells_V": {"mean": -0.682, "standard_error": 0.071, "cells": 128, "mean_from_the_stack_with_no_layer": -0.417}, "r2SCAN": {"vacuum_step_hafnia_less_silica_eV": -0.659, "slab_gap_eV": 3.921, "highest_filled_state_shares": {"Si": 0.0, "O": 0.96, "Hf": 0.04, "Pr": 0.0}, "lowest_empty_state_shares": {"Si": 0.01, "O": 0.47, "Hf": 0.45, "Pr": 0.07}, "threshold_shift_V": -1.193, "largest_force_left_eV_per_angstrom": 0.057, "dopants": {"Pr": {"effective_coordination_number": 5.45, "oxygen_bond_angstrom": 2.404, "share_of_its_oxygens_on_Si": 0.34, "share_of_its_oxygens_on_Hf": 0.71}}, "Si_O_Si_bridges": 44, "oxygens_on_one_Si": 9, "O_O_bonds": 0}, "structure_from_the_learned_potentials": {"cell_angstrom": [10.5, 10.5, 29.0], "elements": "Si Si Si O O O O O Si O O O O O O O O O Si O Si O O O Si O O O O O Si O Si O O Si Si O Si Si Si O O O Si O O O Si O O Si O Si Si O O O O O O O O Si O O O Si Si O Si Si Hf O O Hf Hf O Hf O O O O O O Hf O Hf O Hf Hf O O Hf Hf O O O O Hf O O Hf O O O O Hf Hf Hf O Hf O O O O O Hf O O O O O Hf O Hf Hf O Hf O O O Hf O Hf O O O O O Hf O O O Pr Pr Pr O O O O O O O Pr O Pr Pr O Pr O Pr O O", "tags": "10100011001001011011010010101011010110001111011001101101000110010101100012212221222112122222121212221112112111221111212111212122111122222121112111111111111111111111", "positions_angstrom": [[5.673, 7.785, 11.381], [5.356, 6.507, 5.829], [5.547, 1.596, 9.13], [4.18, 5.397, 5.668], [1.628, 4.806, 5.596], [1.114, 8.47, 7.763], [4.819, 2.527, 10.239], [6.933, 3.936, 10.733], [8.049, 5.33, 6.041], [6.78, 2.412, 8.494], [2.194, 0.961, 14.308], [6.089, 2.103, 5.977], [2.906, 4.525, 7.892], [4.81, 4.2, 12.293], [0.042, 10.028, 5.964], [9.585, 1.799, 13.685], [6.884, 6.787, 11.671], [6.75, 5.894, 5.236], [3.319, 5.483, 9.125], [6.004, 9.39, 11.799], [1.043, 8.726, 6.171], [5.402, 7.962, 9.785], [2.514, 9.02, 5.612], [9.442, 9.755, 8.297], [10.496, 2.098, 9.335], [4.476, 9.098, 7.515], [3.908, 3.674, 14.785], [7.927, 3.803, 6.549], [1.181, 8.181, 12.558], [8.487, 1.21, 6.746], [8.465, 3.712, 10.328], [2.307, 0.125, 11.88], [0.017, 8.71, 8.921], [0.662, 4.991, 12.208], [3.513, 2.834, 5.955], [2.666, 1.424, 12.803], [9.416, 1.308, 12.082], [0.571, 7.324, 5.51], [4.574, 1.642, 6.328], [4.758, 7.742, 8.349], [4.864, 3.134, 13.585], [10.327, 1.171, 10.659], [6.245, 0.286, 9.733], [4.272, 1.718, 12.918], [0.358, 5.767, 5.95], [9.029, 2.759, 9.136], [0.784, 9.201, 10.242], [5.62, 6.753, 7.412], [9.351, 6.058, 8.475], [2.448, 5.183, 10.498], [8.968, 5.169, 9.788], [4.083, 9.208, 5.934], [4.803, 5.127, 9.732], [1.43, 4.011, 11.191], [9.804, 0.37, 7.168], [9.767, 7.355, 9.329], [4.896, 7.964, 5.21], [0.142, 5.61, 7.57], [4.504, 1.344, 7.933], [8.27, 9.098, 10.617], [0.976, 3.3, 9.798], [0.369, 1.413, 7.873], [4.37, 0.25, 5.511], [5.335, 3.983, 10.758], [9.456, 5.36, 5.214], [2.05, 2.798, 12.135], [3.315, 7.041, 8.516], [1.021, 9.61, 11.798], [7.168, 10.182, 10.924], [8.207, 6.273, 7.361], [3.06, 4.377, 6.269], [7.349, 2.369, 6.958], [4.556, 2.259, 19.38], [9.907, 5.215, 23.734], [6.41, 8.022, 23.789], [6.347, 7.96, 18.016], [1.16, 9.173, 23.358], [9.909, 10.465, 23.735], [8.158, 3.922, 23.363], [3.549, 3.917, 19.566], [1.159, 7.703, 21.968], [1.157, 5.178, 21.776], [2.908, 5.215, 23.73], [2.404, 9.861, 17.634], [7.722, 3.822, 16.242], [2.909, 1.339, 22.26], [1.072, 3.332, 18.641], [8.161, 9.172, 23.363], [6.406, 2.772, 23.79], [6.408, 1.336, 22.265], [1.158, 3.923, 23.358], [8.156, 2.451, 21.976], [5.057, 0.932, 15.34], [2.91, 6.589, 22.26], [6.056, 2.479, 16.347], [4.667, 10.428, 21.777], [2.102, 6.72, 15.286], [2.91, 8.025, 23.785], [4.664, 5.179, 21.778], [4.659, 3.922, 23.36], [7.122, 1.205, 17.194], [2.896, 1.137, 19.954], [0.944, 1.124, 18.574], [8.159, 7.702, 21.974], [8.769, 4.01, 19.074], [4.159, 1.897, 17.442], [8.158, 5.176, 21.78], [0.179, 6.426, 15.915], [7.495, 4.918, 17.886], [10.425, 3.974, 20.027], [4.661, 7.703, 21.972], [9.906, 1.336, 22.262], [3.644, 5.932, 17.464], [8.06, 8.652, 18.813], [2.941, 6.801, 20.183], [0.395, 9.513, 19.324], [8.158, 10.426, 21.78], [8.069, 7.751, 15.526], [6.408, 5.213, 23.737], [10.094, 1.807, 20.107], [0.356, 4.486, 15.686], [6.368, 2.982, 14.177], [1.157, 10.428, 21.776], [4.303, 5.681, 19.337], [9.912, 8.024, 23.786], [2.956, 7.811, 16.892], [4.662, 9.173, 23.36], [1.156, 2.452, 21.968], [9.957, 7.783, 18.792], [3.636, 9.07, 15.451], [6.214, 1.451, 20.122], [1.13, 7.304, 17.64], [6.41, 6.586, 22.264], [4.659, 2.453, 21.97], [9.908, 6.588, 22.261], [6.409, 10.463, 23.738], [2.91, 10.465, 23.728], [7.836, 0.863, 11.834], [2.907, 2.775, 23.784], [5.832, 3.732, 18.108], [3.253, 0.524, 16.127], [4.424, 8.298, 18.37], [9.909, 2.774, 23.787], [9.12, 3.122, 11.704], [8.151, 0.626, 19.123], [10.401, 0.323, 15.304], [2.553, 6.409, 12.967], [7.688, 8.55, 13.807], [9.18, 6.314, 14.447], [9.87, 0.757, 17.483], [9.167, 6.416, 17.352], [6.29, 6.264, 19.316], [9.86, 8.557, 15.848], [6.735, 6.505, 16.681], [2.671, 9.174, 20.006], [10.202, 10.25, 12.566], [2.439, 3.943, 16.674], [5.594, 9.603, 14.156], [10.07, 6.33, 20.097], [8.806, 3.94, 14.168], [1.622, 1.658, 16.671], [8.986, 7.497, 12.019], [4.403, 7.529, 12.346], [6.643, 8.995, 16.295]]}, "structure_after_r2SCAN": {"cell_angstrom": [10.5, 10.5, 29.0], "elements": "Si Si Si O O O O O Si O O O O O O O O O Si O Si O O O Si O O O O O Si O Si O O Si Si O Si Si Si O O O Si O O O Si O O Si O Si Si O O O O O O O O Si O O O Si Si O Si Si Hf O O Hf Hf O Hf O O O O O O Hf O Hf O Hf Hf O O Hf Hf O O O O Hf O O Hf O O O O Hf Hf Hf O Hf O O O O O Hf O O O O O Hf O Hf Hf O Hf O O O Hf O Hf O O O O O Hf O O O Pr Pr Pr O O O O O O O Pr O Pr Pr O Pr O Pr O O", "tags": "10100011001001011011010010101011010110001111011001101101000110010101100012212221222112122222121212221112112111221111212111212122111122222121112111111111111111111111", "positions_angstrom": [[5.769, 7.789, 11.357], [5.356, 6.507, 5.829], [5.55, 1.591, 9.124], [4.18, 5.397, 5.668], [1.628, 4.806, 5.596], [1.114, 8.47, 7.763], [4.814, 2.546, 10.2], [6.94, 3.927, 10.686], [8.049, 5.33, 6.041], [6.78, 2.412, 8.494], [2.282, 0.99, 14.133], [6.089, 2.103, 5.977], [2.906, 4.525, 7.892], [4.792, 4.287, 12.193], [0.042, 10.028, 5.964], [9.624, 1.839, 13.636], [6.977, 6.778, 11.572], [6.75, 5.894, 5.236], [3.34, 5.492, 9.098], [6.085, 9.399, 11.732], [1.043, 8.726, 6.171], [5.398, 7.959, 9.78], [2.514, 9.02, 5.612], [9.442, 9.755, 8.297], [10.512, 2.139, 9.307], [4.476, 9.098, 7.515], [3.991, 3.71, 14.677], [7.927, 3.803, 6.549], [1.281, 8.249, 12.508], [8.487, 1.21, 6.746], [8.474, 3.724, 10.309], [2.378, 0.187, 11.713], [0.017, 8.71, 8.921], [0.665, 5.049, 12.149], [3.513, 2.834, 5.955], [2.747, 1.477, 12.644], [9.454, 1.346, 12.047], [0.571, 7.324, 5.51], [4.574, 1.642, 6.328], [4.758, 7.742, 8.349], [4.929, 3.199, 13.455], [10.366, 1.217, 10.629], [6.273, 0.29, 9.703], [4.345, 1.786, 12.767], [0.358, 5.767, 5.95], [9.039, 2.783, 9.108], [0.811, 9.217, 10.207], [5.62, 6.753, 7.412], [9.351, 6.058, 8.475], [2.478, 5.223, 10.471], [8.975, 5.18, 9.784], [4.083, 9.208, 5.934], [4.838, 5.131, 9.64], [1.435, 4.064, 11.138], [9.804, 0.37, 7.168], [9.788, 7.348, 9.328], [4.896, 7.964, 5.21], [0.142, 5.61, 7.57], [4.504, 1.344, 7.933], [8.358, 9.152, 10.552], [0.98, 3.362, 9.742], [0.369, 1.413, 7.873], [4.37, 0.25, 5.511], [5.349, 4.005, 10.685], [9.456, 5.36, 5.214], [2.08, 2.854, 12.057], [3.315, 7.041, 8.516], [1.094, 9.664, 11.738], [7.239, 10.205, 10.873], [8.207, 6.273, 7.361], [3.06, 4.377, 6.269], [7.349, 2.369, 6.958], [4.622, 2.44, 19.154], [9.964, 5.384, 23.422], [6.468, 8.191, 23.477], [6.387, 8.171, 17.838], [1.218, 9.342, 23.046], [9.966, 10.634, 23.423], [8.215, 4.092, 23.051], [3.543, 4.069, 19.314], [1.216, 7.873, 21.656], [1.215, 5.348, 21.464], [2.965, 5.385, 23.418], [2.421, 10.0, 17.381], [7.714, 4.059, 16.063], [2.966, 1.509, 21.948], [1.117, 3.508, 18.383], [8.218, 9.342, 23.051], [6.463, 2.942, 23.478], [6.465, 1.506, 21.953], [1.216, 4.093, 23.046], [8.214, 2.621, 21.664], [5.157, 1.073, 15.164], [2.967, 6.759, 21.948], [6.095, 2.675, 16.162], [4.725, 10.598, 21.465], [2.21, 6.761, 15.106], [2.967, 8.195, 23.473], [4.722, 5.349, 21.466], [4.717, 4.092, 23.048], [7.154, 1.434, 17.029], [2.947, 1.302, 19.666], [1.005, 1.309, 18.318], [8.217, 7.872, 21.662], [8.846, 4.182, 18.822], [4.22, 2.112, 17.22], [8.215, 5.345, 21.468], [0.259, 6.536, 15.7], [7.533, 5.118, 17.719], [10.494, 4.155, 19.772], [4.719, 7.873, 21.66], [9.964, 1.506, 21.95], [3.789, 6.104, 17.249], [8.137, 8.851, 18.565], [3.021, 6.956, 19.878], [0.44, 9.662, 19.07], [8.216, 10.596, 21.468], [8.144, 7.865, 15.382], [6.466, 5.383, 23.425], [10.144, 1.963, 19.828], [0.421, 4.594, 15.529], [6.452, 3.103, 13.987], [1.215, 10.598, 21.464], [4.406, 5.789, 19.134], [9.969, 8.194, 23.474], [3.035, 7.941, 16.687], [4.72, 9.342, 23.048], [1.214, 2.621, 21.657], [10.02, 7.956, 18.508], [3.729, 9.189, 15.26], [6.293, 1.612, 19.846], [1.205, 7.416, 17.408], [6.468, 6.756, 21.952], [4.717, 2.623, 21.658], [9.966, 6.757, 21.95], [6.467, 10.632, 23.427], [2.968, 10.635, 23.416], [7.879, 0.893, 11.791], [2.964, 2.945, 23.472], [5.855, 3.968, 17.985], [3.358, 0.673, 15.94], [4.478, 8.562, 18.141], [9.967, 2.944, 23.475], [9.143, 3.154, 11.676], [8.255, 0.759, 18.89], [10.584, 0.372, 15.122], [2.645, 6.457, 12.844], [7.783, 8.622, 13.648], [9.264, 6.414, 14.244], [9.938, 0.921, 17.238], [9.204, 6.561, 17.097], [6.367, 6.504, 19.17], [9.951, 8.663, 15.69], [6.75, 6.703, 16.529], [2.708, 9.344, 19.732], [10.287, 10.303, 12.523], [2.539, 4.114, 16.521], [5.678, 9.689, 14.035], [10.132, 6.496, 19.802], [8.939, 4.025, 14.096], [1.73, 1.824, 16.448], [9.077, 7.522, 11.952], [4.546, 7.56, 12.385], [6.757, 9.17, 16.101]]}, "notes_on_the_results": {"known_limit": "Where our DFT code holds a lanthanide's 4f shell in the core, it uses pslibrary's PAW files with an added f projector. That projector was set by agreement with VASP, so a repeat in VASP isn't wholly independent. "}, "run_times": ["melt and quench of 2 cells with the learned potential PET-MAD, 64 runs (164 atoms): 1,977 to 4,476 s each on 4 vCPUs (AMD EPYC, Intel Xeon).", "r²SCAN relaxation in our DFT code, 128 runs (164 atoms): 141 to 1,120 s each on 16 vCPUs (AMD EPYC, Intel Xeon).", "HSE06 single point in our DFT code, 4 runs (164 atoms): 504 to 854 s each on 16 vCPUs (AMD EPYC, Intel Xeon)."]}